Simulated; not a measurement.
{"formula": "NbFeRuIr", "space_group": "Pmmm", "property": "Mössbauer parameters", "of": {"nucleus": "99Ru"}, "method": {"name": "r²SCAN", "program": "dft", "known_error": "In our tests its isomer shifts missed 11 measured ones by 0.06 mm/s on average, of a range of 1.9."}, "notes": ["The parameters are for atoms at rest. Velocities are for the γ ray of 89.4 keV. The coupling is eQVzz, for the excited level's tabulated quadrupole moment Q of +231 mb (Stone, IAEA, INDC(NDS)-0833, 2021).", "The hyperfine field rests on the calculated magnetic order, leaves out its orbital and dipolar parts, which can be as large, and isn't given as a value. In our tests on two oxides, with parallel spins, it was 0.9 and 2.9 times the measured one.", "The isomer shift is against Ru metal, from the density at the nucleus by a straight line that is fitted to the measured shifts of 11 sites. Four of those are complex ions, which we calculated in salts of our own choice. We haven't compared this nucleus's calculated couplings with measured ones.", "Spin–orbit coupling is left out, which can move the gradients at and beside Ir. In our tests it moved some heavy elements' by next to nothing, and Bi's in Bi₂Se₃ by over half.", "The gradients are those of the magnetic state, whose order, uneven filling of the orbitals or slight distortion can give a site a gradient or an asymmetry that the structure's symmetry forbids.", "Where the asymmetry is near 1, the signs and Vzz's axis say little.", "The remaining notes are on the crystal's structure and ground state.", "r²SCAN puts the magnetic metals Cr, Fe and Co too low in energy beside many of their compounds, so one that has been made can seem unstable, most of all where that element is among its competing phases.", "r²SCAN can give a metal moments that are too large, or that the real one lacks, and can choose the wrong order."], "values": {"sites": {"Ru": {"isomer_shift_mm_per_s": -0.08, "quadrupole_coupling_mm_per_s": -0.49, "Vzz_1e21_V_per_m2": -6.35, "asymmetry": 0.96, "Vzz_axis": "along c", "contact_hyperfine_field_T": null}}}, "structure": {"cell": {"a": 3.565, "b": 3.964, "c": 4.061}, "sites": [["Nb", "1a", 0, 0, 0], ["Fe", "1g", 0, 0.5, 0.5], ["Ru", "1f", 0.5, 0.5, 0], ["Ir", "1d", 0.5, 0, 0.5]], "relaxed_in": "r²SCAN", "starting_structure": "a calculated one from the Alexandria database"}, "ground_state": {"method": "r²SCAN", "program": "dft", "energy_above_hull_meV_per_atom": 67, "magnetic_order": "antiferromagnetic"}, "notes_on_the_results": {"notes": ["At Ru the calculation gives a contact hyperfine field of zero.", "By Löwdin's projections, Ru's d orbitals hold 7.41 electrons, and dxy + dx²−y² − (dxz + dyz)/2 − dz² is −0.03, with z along the axis of Vzz. These counts move charge from anions to cations, so they compare only between sites with like neighbours, and to about 0.03 electron. A positive imbalance makes Vzz more positive, but uneven p orbitals, which aren't counted, often outweigh it."]}, "run_times": {"this_property": ["r²SCAN single point with electric field gradients, 2 runs (8 atoms, spin-polarised): 49 s (1,536 k-points) and 91 s (3,584 k-points) on 16 vCPUs (AMD EPYC).", "r²SCAN single point (8 atoms, 800 k-points, spin-polarised): 24 s on 16 vCPUs (AMD EPYC).", "Together these used 44 vCPU-minutes."]}}